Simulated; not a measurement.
{"formula": "TaIrGe", "space_group": "F-43m", "property": "band gap", "method": {"name": "HSE06, without phonons or spin–orbit coupling, but for the values that name the coupling", "program": "dft", "known_error": "In our tests on nine compounds of Pd, Pt or Ir without moments, none an oxide, fluoride or chloride, HSE06 missed the measured gap by 0.3 eV on average, either way."}, "notes": ["In our tests on eight semiconductors of Ru or Ir, HSE06's gaps were 0.3 eV wider than measured on average, and r²SCAN's were the nearer in six.", "The change that spin–orbit coupling makes to the gap is from HSE06 made self-consistent with it."], "structure": {"cell": {"a": 5.984}, "sites": [["Ta", "4a", 0, 0, 0], ["Ir", "4c", 0.25, 0.25, 0.25], ["Ge", "4b", 0.5, 0.5, 0.5]], "relaxed_in": "r²SCAN", "starting_structure": "a calculated one from the Alexandria database"}, "values": {"band_gap_eV": 1.62, "gap_type": "indirect", "valence_top_at": "L", "conduction_bottom_at": "X", "least_direct_gap_eV": 2.48, "least_direct_gap_at": "X", "band_gap_with_spin_orbit_eV": 1.58, "least_direct_gap_with_spin_orbit_eV": 2.53}, "measured": ["Measured: band gap 1.64 eV (cubic half-Heusler (LiAlSi-type), ceramic, 300 K, UV-vis diffuse reflectance)."], "ground_state": {"method": "r²SCAN", "program": "dft", "energy_above_hull_meV_per_atom": 0, "band_gap_eV": 1.17, "band_gap_with_spin_orbit_eV": 1.13, "magnetic_order": "none"}, "run_times": {"this_property": ["HSE06 single point with band energies (3 atoms, 7×7×7 k-mesh, bands at 3 k-points): 11 s on 16 vCPUs (AMD EPYC).", "HSE06 single point (3 atoms, 4×4×4 k-mesh): 5 s on 16 vCPUs (AMD EPYC).", "HSE06+SOC single point (3 atoms, 4×4×4 k-mesh): 14 s on 16 vCPUs (AMD EPYC).", "Together these used 8.0 vCPU-minutes."]}}